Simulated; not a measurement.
{"material": "amorphous SiO₂/largely crystalline HfO₂ with an oxide layer of 50% La and 50% Na", "family": "dipole layers between amorphous silica and largely crystalline hafnia", "design": {"dopant": "Na", "codopant": "La", "share": 50}, "added_cations_1e14_per_cm2": {"La": 3.63, "Na": 3.63}, "method": "Learned potentials made this structure. NEP89 quenched the two films, and PET-MAD relaxed them, and then, with every mass set to 25 u, melted the middle of the stack at 5000 K, held it at 3200 K for 4.5 ps, cooled it to 1400 K in 9 ps and then to 100 K, and relaxed it. r²SCAN at 500 eV (PAW, Γ point, dipole correction) then relaxed it for up to 12 steps, towards 0.12 eV/Å. Atoms tagged 0 stayed where the potentials put them, and those tagged 2 moved as one body. The undoped stacks' and crystalline oxides' values were calculated beforehand in the DFT code, with the same PAW files. A threshold shift is the vacuum step of a blank, which is the same stack with a layer of HfO₂, less this stack's.", "check_against_measurements": "This method missed its check: for six elements, differences between mean shifts were 0.32 V off, where 0.25 was allowed and predicting no change gives 0.44. That supports a large change's direction, and not its size. The other quantities are unchecked. No measured shift was compared for Na.", "limits": "There is no silicon channel, gate metal or fixed charge, and the layer was put at the interface by hand. The potentials have no explicit long-range electrostatics. PET-MAD's energies favour large dipoles more than r²SCAN's do, so it probably exaggerates differences between layers. The slab's free faces can set its gap. The melt's height is fixed by an assumed volume for each oxide, which the added thickness mostly repeats.", "note": "This is one small glass. Its step scatters from glass to glass by 0.6 to 1.2 V, depending on the layer, so only the mean of many is a prediction. A state's shares are as the DFT code divides it among the atoms, and another division would give other shares.", "zero_of_the_shifts": "The blank only adds HfO₂ to HfO₂, which should shift nothing, yet its vacuum step lies 0.26 ± 0.05 V from that of the stack with no layer, for an unknown cause. So the zero of these shifts is unsure by about that much, and those from the blank were mostly more negative than the measured ones.", "threshold_shift_of_all_cells_V": {"mean": -1.167, "standard_error": 0.083, "cells": 125, "mean_from_the_stack_with_no_layer": -0.897}, "r2SCAN": {"vacuum_step_hafnia_less_silica_eV": 1.137, "slab_gap_eV": 3.423, "highest_filled_state_shares": {"O": 0.95, "Si": 0.0, "Hf": 0.04, "Na": 0.0, "La": 0.0}, "lowest_empty_state_shares": {"O": 0.64, "Si": 0.3, "Hf": 0.0, "Na": 0.05, "La": 0.01}, "threshold_shift_V": -1.591, "largest_force_left_eV_per_angstrom": 0.074, "dopants": {"La": {"effective_coordination_number": 5.6, "oxygen_bond_angstrom": 2.444, "share_of_its_oxygens_on_Si": 0.58, "share_of_its_oxygens_on_Hf": 0.63}, "Na": {"effective_coordination_number": 4.77, "oxygen_bond_angstrom": 2.385, "share_of_its_oxygens_on_Si": 0.95, "share_of_its_oxygens_on_Hf": 0.24}}, "Si_O_Si_bridges": 40, "oxygens_on_one_Si": 16, "O_O_bonds": 0}, "structure_from_the_learned_potentials": {"cell_angstrom": [10.5, 10.5, 29.0], "elements": "O O Si Si Si O O O Si O O Si O O Si O Si O Si Si O O O O O Si O Si O O O O Si O Si Si O O Si O O O O Si O O O O O O Si O O Si O O O O O O Si O Si O Si Si O O O Si Si O O O O O O O Hf O O Hf O Hf O Hf Hf O Hf O Hf Hf O O Hf O O O Hf O O O O O O Hf O O Hf O O Hf O O Hf O Hf O Hf O Hf Hf Hf O Hf O Hf O O O Hf O O O O O O O O O Hf O O Hf Na O O O O La O O O O La Na La La Na Na", "tags": "1110001110011001101110100001111000000010001001111010111100111110101110002211112111212211122112112221222112211121111121111221221112121211221111121111111111111111", "positions_angstrom": [[6.954, 10.12, 13.304], [0.19, 0.827, 9.957], [0.703, 6.115, 11.16], [5.177, 0.056, 6.942], [10.236, 8.836, 7.328], [8.065, 0.122, 8.641], [3.146, 3.522, 12.564], [3.274, 0.454, 10.229], [7.309, 0.339, 11.927], [1.141, 4.42, 7.722], [4.697, 5.555, 5.762], [1.803, 3.264, 11.798], [8.186, 4.506, 11.048], [2.021, 5.082, 5.357], [1.091, 3.98, 6.155], [1.793, 6.88, 12.035], [7.013, 7.847, 16.696], [6.965, 6.523, 6.905], [9.356, 10.321, 9.7], [4.73, 4.098, 9.404], [1.119, 6.232, 9.582], [5.476, 10.496, 8.505], [8.024, 6.739, 9.315], [4.266, 1.364, 6.543], [8.49, 2.088, 6.912], [3.159, 6.142, 5.887], [2.283, 10.496, 5.572], [4.855, 0.837, 9.847], [0.748, 4.529, 11.611], [1.867, 2.619, 10.304], [4.644, 7.312, 10.161], [9.384, 10.019, 6.532], [2.674, 8.983, 6.085], [4.204, 9.258, 6.663], [2.622, 1.268, 6.555], [8.585, 3.684, 6.569], [8.774, 4.814, 7.749], [2.877, 6.382, 7.474], [1.846, 1.141, 9.687], [6.706, 0.15, 6.336], [2.934, 7.616, 5.203], [1.292, 8.655, 6.917], [3.137, 8.426, 13.558], [8.154, 0.487, 7.063], [1.854, 2.555, 5.977], [8.533, 10.046, 11.054], [3.199, 4.572, 9.28], [7.846, 9.254, 16.646], [5.324, 4.769, 10.759], [9.471, 7.399, 7.135], [8.257, 5.436, 15.391], [7.084, 4.106, 5.978], [2.495, 10.196, 18.603], [0.983, 1.38, 13.988], [5.875, 0.446, 11.027], [4.41, 6.276, 12.663], [10.009, 3.853, 5.722], [5.543, 4.683, 8.125], [9.884, 5.44, 15.26], [9.677, 6.647, 11.361], [8.188, 6.076, 10.861], [7.683, 4.545, 14.196], [2.962, 6.845, 13.195], [2.164, 1.002, 8.115], [5.261, 6.414, 11.259], [2.068, 5.464, 8.538], [0.786, 2.22, 12.596], [4.902, 2.463, 9.539], [7.897, 4.736, 16.824], [8.352, 6.4, 7.768], [6.032, 5.204, 6.652], [10.206, 9.215, 8.909], [9.463, 3.376, 22.152], [1.957, 10.237, 21.533], [9.971, 1.739, 20.231], [6.902, 2.098, 21.337], [8.364, 1.528, 16.702], [2.374, 7.06, 17.709], [3.4, 8.637, 21.982], [3.039, 8.076, 20.021], [7.629, 4.636, 20.001], [1.888, 9.353, 14.769], [10.042, 8.72, 23.797], [5.897, 3.792, 20.789], [1.988, 1.642, 23.458], [3.169, 1.6, 21.795], [1.042, 6.23, 16.158], [5.09, 5.76, 20.954], [3.764, 5.158, 18.004], [4.217, 3.419, 21.948], [8.774, 1.458, 21.947], [0.71, 10.497, 19.862], [9.829, 3.61, 18.185], [6.898, 4.793, 22.692], [6.051, 0.127, 20.731], [4.931, 3.733, 18.952], [9.854, 7.07, 21.911], [7.3, 7.783, 23.723], [6.025, 6.657, 22.772], [10.224, 0.325, 18.011], [9.968, 10.212, 21.657], [1.593, 3.592, 21.658], [2.069, 8.688, 23.612], [4.524, 1.403, 20.107], [0.489, 2.444, 15.122], [0.714, 6.963, 23.372], [1.811, 6.852, 21.673], [2.023, 1.769, 20.145], [6.147, 7.557, 19.777], [0.634, 8.044, 15.401], [1.98, 5.068, 23.681], [3.345, 1.451, 18.482], [0.226, 10.472, 14.074], [7.691, 9.305, 19.929], [8.216, 10.403, 18.216], [10.431, 6.399, 17.899], [8.808, 5.28, 21.913], [1.609, 2.449, 17.921], [0.794, 3.409, 19.717], [6.841, 1.103, 18.866], [1.263, 6.95, 19.565], [3.111, 5.213, 21.973], [0.6, 3.425, 23.352], [4.435, 1.458, 16.826], [8.47, 8.58, 22.318], [9.984, 1.46, 23.64], [3.772, 8.583, 17.961], [10.208, 5.229, 20.192], [7.458, 7.09, 18.128], [7.467, 10.373, 22.316], [10.247, 2.088, 16.982], [10.004, 5.251, 23.693], [5.489, 8.345, 16.475], [5.484, 8.428, 21.535], [7.529, 6.957, 21.252], [5.279, 9.323, 19.128], [4.03, 6.804, 23.033], [4.396, 0.061, 22.22], [4.807, 4.488, 16.406], [0.251, 8.605, 19.599], [8.82, 5.378, 18.539], [3.203, 9.481, 16.184], [5.452, 2.254, 14.437], [0.776, 10.31, 23.246], [5.88, 8.142, 8.688], [2.534, 0.954, 14.3], [2.431, 5.959, 14.44], [6.864, 6.668, 11.646], [7.85, 1.855, 12.024], [3.333, 3.49, 15.012], [2.386, 4.967, 19.667], [4.83, 6.779, 18.448], [2.199, 4.67, 16.738], [7.644, 6.959, 15.464], [5.117, 0.009, 14.907], [8.913, 9.084, 14.502], [6.378, 2.827, 17.072], [6.386, 3.499, 12.676], [9.488, 2.832, 10.64], [9.786, 3.956, 13.473]]}, "structure_after_r2SCAN": {"cell_angstrom": [10.5, 10.5, 29.0], "elements": "O O Si Si Si O O O Si O O Si O O Si O Si O Si Si O O O O O Si O Si O O O O Si O Si Si O O Si O O O O Si O O O O O O Si O O Si O O O O O O Si O Si O Si Si O O O Si Si O O O O O O O Hf O O Hf O Hf O Hf Hf O Hf O Hf Hf O O Hf O O O Hf O O O O O O Hf O O Hf O O Hf O O Hf O Hf O Hf O Hf Hf Hf O Hf O Hf O O O Hf O O O O O O O O O Hf O O Hf Na O O O O La O O O O La Na La La Na Na", "tags": "1110001110011001101110100001111000000010001001111010111100111110101110002211112111212211122112112221222112211121111121111221221112121211221111121111111111111111", "positions_angstrom": [[7.06, 10.254, 13.29], [0.222, 0.84, 9.965], [0.792, 6.262, 11.115], [5.177, 0.056, 6.942], [10.236, 8.836, 7.328], [8.065, 0.122, 8.641], [3.267, 3.66, 12.469], [3.294, 0.506, 10.246], [7.345, 0.429, 11.882], [1.141, 4.42, 7.722], [4.697, 5.555, 5.762], [1.918, 3.403, 11.721], [8.354, 4.588, 11.0], [2.021, 5.082, 5.357], [1.091, 3.98, 6.155], [1.888, 7.088, 11.919], [7.254, 8.19, 16.626], [6.965, 6.523, 6.905], [9.393, 10.352, 9.691], [4.752, 4.137, 9.421], [1.129, 6.314, 9.519], [5.476, 10.496, 8.505], [8.126, 6.8, 9.317], [4.266, 1.364, 6.543], [8.49, 2.088, 6.912], [3.159, 6.142, 5.887], [2.283, 10.496, 5.572], [4.869, 0.862, 9.837], [0.887, 4.686, 11.56], [1.88, 2.683, 10.247], [4.905, 7.442, 10.004], [9.384, 10.019, 6.532], [2.674, 8.983, 6.085], [4.204, 9.258, 6.663], [2.622, 1.268, 6.555], [8.585, 3.684, 6.569], [8.774, 4.814, 7.749], [2.877, 6.382, 7.474], [1.875, 1.182, 9.689], [6.706, 0.15, 6.336], [2.934, 7.616, 5.203], [1.292, 8.655, 6.917], [3.243, 8.646, 13.439], [8.154, 0.487, 7.063], [1.854, 2.555, 5.977], [8.533, 10.05, 11.021], [3.213, 4.622, 9.324], [8.08, 9.598, 16.56], [5.398, 4.855, 10.725], [9.471, 7.399, 7.135], [8.481, 5.759, 15.358], [7.084, 4.106, 5.978], [2.8, 10.568, 18.536], [1.177, 1.642, 13.961], [5.913, 0.381, 10.972], [4.483, 6.473, 12.533], [10.009, 3.853, 5.722], [5.543, 4.683, 8.125], [10.107, 5.767, 15.266], [9.766, 6.775, 11.366], [8.312, 6.155, 10.849], [7.957, 4.836, 14.157], [3.056, 7.068, 13.087], [2.164, 1.002, 8.115], [5.367, 6.517, 11.153], [2.068, 5.464, 8.538], [0.881, 2.401, 12.542], [4.923, 2.497, 9.564], [8.101, 5.09, 16.795], [8.352, 6.4, 7.768], [6.032, 5.204, 6.652], [10.206, 9.215, 8.909], [9.76, 3.741, 22.081], [2.254, 10.602, 21.462], [10.268, 2.113, 20.151], [7.204, 2.449, 21.223], [8.651, 1.9, 16.591], [2.636, 7.39, 17.639], [3.696, 9.002, 21.91], [3.333, 8.424, 19.944], [7.906, 4.992, 19.936], [2.084, 9.624, 14.699], [10.338, 9.085, 23.725], [6.181, 4.131, 20.71], [2.284, 2.007, 23.387], [3.465, 1.965, 21.724], [1.274, 6.559, 16.146], [5.396, 6.129, 20.869], [4.023, 5.499, 17.918], [4.514, 3.784, 21.876], [9.071, 1.822, 21.876], [0.999, 10.862, 19.792], [10.112, 3.986, 18.106], [7.195, 5.158, 22.621], [6.343, 0.479, 20.663], [5.186, 4.069, 18.858], [10.151, 7.435, 21.839], [7.597, 8.148, 23.652], [6.322, 7.022, 22.7], [10.484, 0.682, 17.948], [10.265, 10.576, 21.585], [1.889, 3.957, 21.587], [2.365, 9.053, 23.54], [4.82, 1.769, 20.054], [0.794, 2.776, 15.067], [1.011, 7.328, 23.3], [2.108, 7.217, 21.602], [2.316, 2.142, 20.082], [6.394, 7.876, 19.715], [0.832, 8.338, 15.334], [2.277, 5.432, 23.61], [3.629, 1.828, 18.438], [0.386, 10.764, 14.114], [7.991, 9.709, 19.837], [8.47, 10.76, 18.128], [10.682, 6.776, 17.866], [9.104, 5.645, 21.841], [1.883, 2.776, 17.855], [1.079, 3.777, 19.656], [7.08, 1.465, 18.724], [1.528, 7.303, 19.518], [3.408, 5.578, 21.901], [0.896, 3.79, 23.281], [4.644, 1.79, 16.727], [8.767, 8.945, 22.247], [10.28, 1.825, 23.568], [4.023, 8.92, 17.918], [10.493, 5.589, 20.128], [7.704, 7.446, 18.051], [7.764, 10.738, 22.244], [10.516, 2.442, 16.938], [10.301, 5.616, 23.622], [5.727, 8.682, 16.4], [5.781, 8.793, 21.463], [7.824, 7.329, 21.168], [5.561, 9.653, 19.05], [4.326, 7.168, 22.962], [4.692, 0.426, 22.148], [5.021, 4.811, 16.289], [0.555, 8.97, 19.544], [9.083, 5.727, 18.484], [3.403, 9.753, 16.097], [5.689, 2.535, 14.365], [1.072, 10.675, 23.174], [6.584, 8.753, 9.634], [2.733, 1.202, 14.189], [2.547, 6.18, 14.334], [6.97, 6.723, 11.617], [7.854, 1.943, 11.856], [3.51, 3.756, 14.98], [2.673, 5.327, 19.588], [5.092, 7.109, 18.363], [2.425, 4.992, 16.684], [7.86, 7.283, 15.387], [5.304, 0.272, 14.908], [9.12, 9.346, 14.485], [6.628, 3.156, 16.96], [6.622, 3.736, 12.679], [9.648, 2.867, 10.782], [10.149, 4.312, 13.576]]}, "run_times": ["melt and quench of 2 cells with the learned potential PET-MAD, 64 runs (160 atoms): 2,275 to 6,032 s each on 4 vCPUs (AMD EPYC, Intel Xeon).", "r²SCAN relaxation, 125 runs (160 atoms): 146 to 963 s each on 16 vCPUs (AMD EPYC, Intel Xeon).", "HSE06 single point, 4 runs (160 atoms): 442 to 851 s each on 16 vCPUs (AMD EPYC, Intel Xeon)."]}